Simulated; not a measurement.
{"formula": "PuNCl", "space_group": "R-3m", "property": "electric field gradients and quadrupole couplings", "method": {"name": "r²SCAN+rVV10", "program": "dft", "known_error": "In our tests on 74 crystals, none a known magnet or with a U, 83 quadrupole couplings lay typically 10% from the measured ones, but small ones can be far off, and in four salts with nearly degenerate d orbitals Fe's Mössbauer splittings were mostly 1.6 to 3 times too large."}, "notes": ["The gradients are for atoms at rest. Vzz is the tensor's principal value of largest size. A coupling is the size of eQVzz/h, for the isotope's tabulated quadrupole moment Q (Stone, IAEA, INDC(NDS)-0833, 2021).", "Spin–orbit coupling is left out, which can move the gradients at and beside Pu. In our tests it moved some heavy elements' by next to nothing, and Bi's in Bi₂Se₃ by over half.", "The remaining notes are on the crystal's structure and ground state.", "A partly filled 5f shell has several states in r²SCAN, and a calculation can end in one that is up to 0.1 eV per atom above the lowest, with another gap and another ranking of the magnetic orders.", "r²SCAN puts the filled 5f levels of plutonium too high and the empty ones too low, so the real gap may be much wider than r²SCAN's, as it was by 1.5 to 2 eV in our tests of three dioxides.", "r²SCAN+rVV10 can choose the wrong magnetic order, or give one to a crystal that really has none."], "caution": "The crystal's structure or ground state is in some doubt; see the notes after the results.", "structure": {"cell": {"a": 3.83, "c": 27.939}, "sites": [["Pu", "6c", 0, 0, 0.1164], ["N", "6c", 0, 0, 0.1967], ["Cl", "6c", 0, 0, 0.3849]], "relaxed_in": "r²SCAN+rVV10", "starting_structure": "a calculated one from the Alexandria database"}, "values": {"sites": {"Pu": {"Vzz_1e21_V_per_m2": null}, "N": {"Vzz_1e21_V_per_m2": -0.74, "asymmetry": 0.28, "isotope": "14N", "quadrupole_coupling_size_MHz": 0.366, "highest_NQR_line_MHz": 0.3}, "Cl": {"Vzz_1e21_V_per_m2": 2.49, "asymmetry": 0.25, "isotope": "35Cl", "quadrupole_coupling_size_MHz": 4.92, "highest_NQR_line_MHz": 2.48}}}, "ground_state": {"method": "r²SCAN+rVV10", "program": "dft", "energy_above_hull_meV_per_atom": null, "magnetic_order": "ferromagnetic", "kind_of_order_is_decided_in_this_method": false}, "notes_on_the_results": {"notes": ["In 10²¹ V/m², Vzz comes out as +9.82 (asymmetry 0.16) at Pu. That isn't given as a value, since the f shell may be partly filled, and this calculation can't be relied on for which of its orbitals are filled.", "By Löwdin's projections, Cl's p orbital along the axis of Vzz holds 1.74 electrons, and the two across it 1.77 each on average. These counts move charge from anions to cations, so they compare only between sites with like neighbours, and to about 0.03 electron. In our tests an imbalance of under 0.2 electron followed the gradient poorly.", "The gradients are those of the magnetic state, whose order, uneven filling of the orbitals or slight distortion can give a site a gradient or an asymmetry that the structure's symmetry forbids. Where it makes a site's atoms differ, the largest is given. Vzz runs from +1.36 to +2.49 at Cl, from +6.14 to +9.82 at Pu and from −0.74 to −0.52 at N. An NQR line leaves out the hyperfine field of that order, which would split it.", "The remaining notes are on the crystal's structure and ground state.", "The ground state's moments on plutonium are the spins alone, without the orbital moments that spin–orbit coupling brings. The real moments on plutonium, and their order, may be quite different, or they may vanish.", "The magnetic order is undecided, since the lowest states are too close to rank with confidence.", "An order of the f orbitals strains the crystal by up to 0.7% and shifts atoms by up to 0.04 Å, which is averaged out in the structure that is given.", "The f electrons can settle in several states here, and a plain start needn't reach the lowest. So after a first relaxation and search of the magnetic orders, the DFT code searched for it, on coarse settings and with no symmetry imposed. The r²SCAN+rVV10 structure and order were then found again, starting from that search's orbitals, which may have less symmetry than the structure that is given. A lower state may still exist, as in a larger cell. The crystal isn't compared with competing phases, since their orbitals weren't searched in that way. Even so, it lies at least about 8 meV per atom above another structure of this formula, one built by analogy with a form of UNCl. The ground state wasn't run with spin–orbit coupling, since such a run can't be started from chosen orbitals here."]}, "run_times": {"this_property": ["r²SCAN+rVV10 single point with electric field gradients (6 atoms, 360 k-points, spin-polarised): 5.2 min on 4 vCPUs (Intel Xeon).", "r²SCAN+rVV10 single point (6 atoms, 360 k-points, spin-polarised): 6.0 min on 4 vCPUs (Intel Xeon).", "Together these used 45 vCPU-minutes."]}}